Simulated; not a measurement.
{"material": "amorphous Zr₆₂W₃₈", "nominal_atomic_percent": {"W": 38.0, "Zr": 62.0}, "how_its_cells_were_made": "The learned potential PET-MAD-S 1.6 cooled 6 melts of about 100 atoms (starting temperature 2400 to 2700 K) at 19 to 58 K/ps, with its pressure corrected to DFT's, to 45% of their starting temperature, and then to 300 K in a few ps. VASP, in r²SCAN at one k-point, without spin, then relaxed each glass's atoms and volume at 0 K. So fast a quench leaves more disorder than a real glass has, and the composition may really crystallise or unmix.", "cell": "Number 2 of 6. One cell's values scatter about the glass's.", "atoms_in_the_cell": {"W": 38, "Zr": 62}, "structure": {"method": "A learned potential's quench, relaxed in r²SCAN by VASP.", "cubic_cell_side_angstrom": 12.706, "positions_angstrom": {"W": [[4.9, 5.92, 11.71], [5.54, 7.37, 1.41], [2.42, 2.03, 9.31], [4.22, 0.32, 9.96], [4.82, 8.88, 12.07], [1.25, 5.48, 3.13], [8.38, 10.78, 6.98], [3.02, 7.96, 8.05], [9.74, 1.71, 0.82], [11.4, 7.88, 9.39], [9.73, 9.35, 1.29], [1.51, 12.4, 9.75], [11.79, 5.33, 10.41], [3.64, 12.64, 7.43], [7.6, 8.26, 2.68], [10.24, 2.12, 3.44], [1.04, 6.51, 9.05], [11.01, 2.31, 6.57], [9.03, 12.16, 9.34], [12.7, 5.24, 0.4], [10.19, 12.58, 6.75], [0.35, 8.29, 7.22], [3.66, 6.61, 3.32], [11.33, 9.48, 3.22], [4.12, 12.25, 2.32], [2.02, 10.56, 7.45], [6.79, 1.04, 10.23], [10.3, 3.67, 9.19], [3.89, 9.56, 2.2], [6.45, 3.44, 5.75], [12.28, 9.68, 0.42], [5.35, 8.55, 4.12], [5.11, 4.66, 1.33], [0.37, 7.48, 11.7], [12.04, 7.34, 1.83], [4.68, 2.0, 1.75], [3.01, 7.57, 10.69], [9.4, 1.71, 10.79]], "Zr": [[3.85, 10.27, 9.7], [0.89, 0.6, 6.92], [2.66, 8.57, 5.33], [0.54, 3.67, 8.32], [6.55, 10.26, 1.4], [5.17, 12.38, 12.47], [9.33, 4.13, 5.24], [10.84, 4.7, 2.42], [5.17, 1.23, 4.75], [4.42, 2.84, 11.44], [7.45, 8.15, 5.92], [10.29, 9.88, 11.11], [9.86, 4.08, 12.18], [0.02, 10.4, 5.4], [11.58, 1.04, 9.06], [7.15, 4.14, 10.34], [9.03, 6.24, 9.82], [7.25, 0.29, 2.27], [7.11, 2.39, 0.06], [10.3, 7.04, 12.55], [6.41, 12.59, 7.57], [8.69, 8.9, 8.88], [2.4, 10.25, 12.54], [7.43, 8.12, 11.94], [12.57, 2.63, 11.37], [6.67, 10.72, 10.21], [11.98, 12.31, 11.85], [2.0, 4.81, 11.17], [6.12, 11.12, 4.47], [2.63, 7.0, 0.74], [12.45, 2.09, 1.68], [12.69, 3.53, 4.86], [7.41, 3.14, 2.96], [8.32, 0.92, 5.05], [3.07, 2.78, 6.46], [8.45, 2.19, 7.95], [2.23, 1.56, 3.52], [6.66, 5.81, 3.94], [0.96, 11.7, 2.16], [11.6, 10.8, 8.34], [7.44, 5.32, 7.36], [10.49, 12.07, 1.9], [5.76, 7.54, 9.29], [4.77, 6.37, 6.18], [5.37, 2.6, 8.26], [9.02, 10.59, 4.18], [11.18, 5.7, 7.34], [2.93, 11.54, 4.81], [8.43, 12.12, 12.25], [12.29, 6.98, 4.71], [1.38, 8.81, 2.78], [0.91, 9.53, 9.97], [1.84, 5.71, 6.17], [7.69, 5.54, 0.96], [5.06, 9.75, 6.99], [3.74, 5.07, 8.89], [2.29, 0.91, 12.64], [2.4, 3.79, 1.28], [11.97, 0.33, 4.43], [4.11, 3.98, 4.0], [10.33, 8.7, 6.38], [9.59, 7.05, 3.72]]}}, "density": {"method": "The volume that VASP's r²SCAN gave after the learned potential's quench.", "known_error": "Against 31 measured amorphous metals it was 3% high on average, and its root-mean-square error in a change was 9%.", "g_per_cm3": 10.2}, "resistivity": {"method": "Calculated by the Kubo–Greenwood formula, in r²SCAN without spin, by our plane-wave PAW DFT code, at 500 eV on a shifted 3×3×3 mesh. The formula's delta function is broadened to a half-width of 0.1 eV at 1/e of its height. The conductivity is averaged over the axes. The structure is VASP's relaxed one, with no thermal motion, so the temperature enters only by the Fermi function. Spin–orbit coupling, localisation beyond the cell, and a real sample's impurities, voids and surfaces are left out.", "known_error": "It narrowly missed our bar on 93 measured amorphous metals with under 40% of Mn, Fe and Co. It was about 10% low on average, and the root-mean-square error of the logarithm was 26% (32% among films), against 53% for one constant. By a split made afterwards, the 71 that are based on transition metals give 21% against 28%, with 83% of clearly different pairs in the right order, where our bar is 85%. All ten that measure over 300 µΩ cm came out at 0.4 to 0.7 of that. Only one of the 93 held nitrogen, and none was a boride or phosphide of an early transition metal.", "at_300_k_microohm_cm": 138.0, "at_other_broadenings_microohm_cm": {"0.05 eV": 152.0, "0.2 eV": 137.0, "0.4 eV": 134.0}, "notes_on_the_results": {"cautions": ["Among the checked alloys that were calculated at 100 to 200 µΩ cm, one constant did as well as this method (22%), so a small difference from another such alloy may not be real."]}}, "density_of_states": {"method": "Our sums over the same levels, in r²SCAN without spin, by our plane-wave PAW DFT code, each broadened by exp(−x²/s²) with s = 0.15 eV, and counting both spins.", "known_error": "It wasn't checked against measurements. A measured Sommerfeld coefficient is larger than the bare one, by the electrons' coupling to vibrations and spins.", "at_the_fermi_level_per_ev_and_atom": 0.98}, "run_times": ["r²SCAN ground state and Kubo–Greenwood sums in our DFT code (100 atoms): 399 s on 16 vCPUs (AMD EPYC)."]}